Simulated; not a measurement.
{"material": "amorphous Hf₆₅Ta₂₅Zr₁₀ oxide", "nominal_atomic_percent": {"Hf": 20.8, "O": 68.0, "Ta": 8.0, "Zr": 3.2}, "how_its_cells_were_made": "The learned potential PET-MAD-S 1.6 cooled 6 melts of about 100 atoms (starting temperature 4300 to 4500 K) at 95 to 99 K/ps, with its pressure corrected to DFT's, to 45% of their starting temperature, and then to 300 K in a few ps. VASP, in r²SCAN+rVV10 without spin, then relaxed each glass's atoms and volume at 0 K. Springs kept the hot anions from pairing. So fast a quench leaves more disorder than a real glass has, and the composition may really crystallise or unmix.", "cell": "Number 4 of 6. One cell's values scatter about the glass's.", "atoms_in_the_cell": {"Hf": 20, "O": 68, "Ta": 8, "Zr": 4}, "structure": {"method": "A learned potential's quench, last relaxed in r²SCAN+rVV10 by our DFT code.", "cubic_cell_side_angstrom": 10.758, "positions_angstrom": {"Hf": [[0.51, 9.31, 4.97], [6.67, 0.37, 8.61], [8.89, 6.35, 7.44], [6.75, 0.27, 3.14], [1.77, 5.14, 7.69], [3.22, 6.93, 9.83], [9.54, 3.98, 9.35], [5.5, 8.56, 1.61], [9.5, 6.52, 3.8], [9.44, 9.43, 8.19], [5.97, 8.06, 9.05], [0.62, 1.32, 8.94], [8.85, 6.96, 0.01], [3.69, 8.33, 4.3], [1.28, 8.63, 1.5], [6.3, 4.85, 8.37], [2.4, 3.37, 0.08], [8.87, 10.38, 0.77], [4.63, 5.29, 5.38], [6.83, 8.48, 5.59]], "O": [[7.33, 0.99, 10.56], [5.3, 6.81, 2.56], [6.23, 9.39, 7.38], [2.51, 1.59, 9.92], [9.85, 8.5, 0.83], [2.31, 9.83, 0.27], [10.2, 10.58, 9.69], [0.35, 9.14, 7.0], [10.73, 2.45, 2.2], [5.09, 7.26, 5.41], [3.81, 3.74, 4.25], [3.75, 9.78, 6.09], [8.6, 6.23, 1.93], [6.89, 7.49, 0.26], [6.26, 4.77, 4.13], [8.44, 3.31, 0.4], [7.26, 9.54, 1.79], [8.02, 5.5, 9.44], [9.59, 2.2, 8.65], [6.17, 2.13, 2.29], [1.37, 4.56, 5.67], [1.79, 7.11, 0.43], [1.51, 2.55, 4.15], [10.37, 0.32, 4.37], [1.81, 7.16, 8.31], [7.43, 2.08, 4.9], [6.85, 6.82, 7.55], [0.03, 8.06, 3.51], [8.75, 8.25, 6.43], [4.51, 8.3, 10.69], [9.32, 5.69, 5.57], [5.61, 1.34, 7.16], [5.5, 9.24, 3.82], [10.53, 5.28, 8.11], [4.4, 2.44, 0.56], [9.56, 7.6, 8.93], [1.93, 10.26, 3.96], [4.91, 10.69, 9.53], [2.99, 6.17, 4.12], [2.07, 10.43, 8.32], [2.65, 4.0, 2.0], [1.35, 3.12, 7.83], [8.56, 4.45, 3.4], [0.16, 10.55, 1.66], [4.87, 10.65, 1.59], [4.83, 1.1, 4.21], [2.82, 1.81, 6.22], [2.07, 8.11, 5.6], [7.66, 9.44, 9.47], [2.58, 1.29, 1.95], [0.23, 0.98, 6.83], [6.16, 3.11, 9.4], [6.3, 4.51, 1.26], [4.0, 8.25, 8.32], [7.66, 10.23, 4.82], [5.11, 6.11, 9.4], [10.15, 5.33, 0.19], [2.64, 4.9, 9.61], [8.49, 0.82, 2.3], [0.35, 5.27, 3.05], [3.11, 8.42, 2.44], [3.63, 5.31, 7.05], [8.35, 0.24, 7.41], [0.49, 3.04, 10.38], [7.6, 7.18, 4.06], [5.97, 4.25, 6.47], [8.2, 4.3, 7.43], [9.81, 2.9, 5.58]], "Ta": [[0.89, 0.98, 2.9], [2.01, 4.63, 3.77], [4.3, 0.82, 5.98], [6.61, 2.69, 0.44], [0.91, 2.56, 6.03], [2.42, 8.88, 7.44], [3.68, 0.31, 0.13], [6.79, 5.71, 2.6]], "Zr": [[9.76, 4.1, 1.76], [4.17, 2.4, 2.7], [7.85, 3.96, 5.38], [8.9, 0.98, 5.65]]}}, "density": {"method": "The volume that VASP's r²SCAN+rVV10 gave after the learned potential's quench.", "known_error": "It was 4% from the measured density (root mean square) in 45 oxide glasses and dense films.", "g_per_cm3": 8.63}, "thermal_conductivity": {"method": "Calculated by the harmonic theory of Allen and Feldman, in r²SCAN+rVV10 without spin, by our plane-wave PAW DFT code. That relaxed the cell's atoms again at its volume, to 0.003 eV/Å, and found its force constants by perturbation theory, at 500 eV and Γ. They were interpolated to 4×4×4 wavevectors, with the long-ranged forces of the Born charges. A mode's diffusivity sums its couplings to the others by the heat flux, and we gave that sum's delta function a Gaussian's standard deviation of 1.1 meV, which is four spacings of the lower half of the modes. The modes have Bose–Einstein statistics, and the structure is frozen at every temperature. Anharmonicity, the long free paths of sound waves, any electrons' heat and a film's interfaces are left out.", "known_error": "It usually reads low, and it failed its check on films. For about 55 bulk oxide glasses at room temperature, it gave a median 0.8 of the measured value, and 0.65 to 1.1 for eight in ten. About a quarter of those were measured as diffusivities, which we multiplied by our own heat capacities. For 19 oxide and nitride films the median was 0.8 too, but that range was 0.5 to 1.6, and it predicted the changes between one laboratory's films no better than assuming none. In–Zn and In–Ga–Zn oxides read 0.45 to 0.75, and no oxide of Hf or Zr could be checked. Other temperatures are nearly unchecked, and the cold values can be much lower still, as Si₃N₄'s was at 100 K.", "at_300_k_w_per_m_k": 0.823, "along_x_y_and_z_at_300_k_w_per_m_k": [0.859, 0.771, 0.84], "by_temperature_w_per_m_k": {"100 K": 0.41, "150 K": 0.56, "200 K": 0.674, "250 K": 0.76, "300 K": 0.823, "400 K": 0.905, "500 K": 0.952, "600 K": 0.98}}, "dielectric_response": {"method": "Perturbation theory in r²SCAN+rVV10 by our DFT code, on a shifted 2×2×2 mesh, with the ions' part from the harmonic modes at Γ. One soft mode can dominate that part in a cell.", "known_error": "These weren't themselves checked against measurements. In 356 oxide cells both constants were a median 2% above those of a method in VASP, whose static constant erred by about 25% against measured oxides. That one was 1.6 to 1.8 times too high for five of nine films with much La or Zr, and only 0.4 to 0.6 of the four highest measured constants, those of Nb₂O₅, SrTa₂O₆, LaLuO₃ and a bismuth borate.", "electronic_dielectric_constant": 4.5, "static_dielectric_constant": 21.6, "mean_born_charges_e": {"Hf": 5.14, "O": -2.51, "Ta": 5.91, "Zr": 5.15}}, "run_times": ["r²SCAN+rVV10 relaxation, perturbation theory with a field and Allen–Feldman sums in our DFT code (100 atoms): 768 s on 16 vCPUs (AMD EPYC)."]}